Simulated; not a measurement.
{"formula": "LaPdSn2", "space_group": "Cmcm", "property": "shifts of the vibrations at Γ with pressure", "method": {"name": "harmonic modes at Γ, from force constants by perturbation theory in r²SCAN, in cells with 2% less and more volume, with the shape and atoms relaxed", "program": "The DFT code, with our own scripts for the modes and their slopes", "known_error": "In our only test on a metal, Sb, the slope was nearly twice the measured one, while in 14 insulators without moments, half of 62 measured slopes, all under 10 cm⁻¹ per GPa, were met within 0.4."}, "notes": ["A Grüneisen parameter is −d ln ν/d ln V, and a slope is that times the frequency over the bulk modulus, both at zero pressure and 0 K.", "A line whose frequency is imaginary or zero is given no shift.", "In our tests, two codes' Grüneisen parameters differed by up to 0.15 for lines above 170 cm⁻¹, and mostly by up to 0.4 for those from 90 to 150, and none under 90 was compared. For a line near 90 cm⁻¹ that pressure softens fast, they were −5.9 and −4.4.", "In our tests on 20 non-magnetic metals in r²SCAN, 1.5 times the k-points along each axis changed the highest line's Grüneisen parameter by 3% or less in 18, and by 10 and 14% in the other two.", "A negative frequency is an imaginary one.", "The k-points can move a metal's low modes far: in our tests a denser mesh raised one by half in one metal, and made a large imaginary one real in another.", "Wavevectors q are in the reciprocal axes of the conventional cell.", "The values leave out spin–orbit coupling."], "caution": "Some of these results are doubtful; see the notes after them.", "structure": {"cell": {"a": 4.55, "b": 19.174, "c": 4.653}, "sites": [["La", "4c", 0, 0.1086, 0.25], ["Pd", "4c", 0, 0.3229, 0.25], ["Sn", "4c", 0, 0.4583, 0.25], ["Sn", "4c", 0, 0.7484, 0.25]], "relaxed_in": "r²SCAN", "starting_structure": "a calculated one from the Materials Project"}, "values": {"highest_mode_slope_cm-1_per_GPa": 4.2, "highest_mode_gruneisen_parameter": 1.61, "least_gruneisen_parameter_of_modes_from_50_cm-1": 1.1, "modes": [{"frequency_cm-1": -12, "symmetry": "B1g", "allowed_in": "Raman", "gruneisen_parameter": null, "slope_cm-1_per_GPa": null, "kinetic_energy_and_motion": "Sn 85%"}, {"frequency_cm-1": 52, "symmetry": "B3u", "allowed_in": "infrared", "gruneisen_parameter": 1.6, "slope_cm-1_per_GPa": 1.1, "kinetic_energy_and_motion": "Sn 67%, Pd 26%"}, {"frequency_cm-1": 52, "symmetry": "B1u", "allowed_in": "infrared", "gruneisen_parameter": 1.3, "slope_cm-1_per_GPa": 0.9, "kinetic_energy_and_motion": "Sn 63%, Pd 26%"}, {"frequency_cm-1": 59, "symmetry": "B3g", "allowed_in": "Raman", "gruneisen_parameter": 1.7, "slope_cm-1_per_GPa": 1.3, "kinetic_energy_and_motion": "Pd 65%, Sn 34%"}, {"frequency_cm-1": 69, "symmetry": "B1g", "allowed_in": "Raman", "gruneisen_parameter": 2.0, "slope_cm-1_per_GPa": 1.8, "kinetic_energy_and_motion": "Pd 65%, Sn 34%"}, {"frequency_cm-1": 77, "symmetry": "B3g", "allowed_in": "Raman", "gruneisen_parameter": 2.4, "slope_cm-1_per_GPa": 2.3, "kinetic_energy_and_motion": "La 96%"}, {"frequency_cm-1": 81, "symmetry": "B2u", "allowed_in": "infrared", "gruneisen_parameter": 2.0, "slope_cm-1_per_GPa": 2.0, "kinetic_energy_and_motion": "La 67%, Sn 17%, Pd 16%"}, {"frequency_cm-1": 82, "symmetry": "Ag", "allowed_in": "Raman", "gruneisen_parameter": 2.4, "slope_cm-1_per_GPa": 2.5, "kinetic_energy_and_motion": "La 99%"}, {"frequency_cm-1": 93, "symmetry": "B1g", "allowed_in": "Raman", "gruneisen_parameter": 2.4, "slope_cm-1_per_GPa": 2.8, "kinetic_energy_and_motion": "La 86%"}, {"frequency_cm-1": 99, "symmetry": "B1u", "allowed_in": "infrared", "gruneisen_parameter": 2.6, "slope_cm-1_per_GPa": 3.3, "kinetic_energy_and_motion": "La 60%, Sn 39%"}, {"frequency_cm-1": 102, "symmetry": "B3u", "allowed_in": "infrared", "gruneisen_parameter": 2.5, "slope_cm-1_per_GPa": 3.2, "kinetic_energy_and_motion": "La 64%, Sn 33%"}, {"frequency_cm-1": 116, "symmetry": "Ag", "allowed_in": "Raman", "gruneisen_parameter": 1.1, "slope_cm-1_per_GPa": 1.7, "kinetic_energy_and_motion": "Sn 71%, Pd 28%"}, {"frequency_cm-1": 122, "symmetry": "Ag", "allowed_in": "Raman", "gruneisen_parameter": 1.6, "slope_cm-1_per_GPa": 2.4, "kinetic_energy_and_motion": "Sn 67%, Pd 33%"}, {"frequency_cm-1": 141, "symmetry": "B2u", "allowed_in": "infrared", "gruneisen_parameter": 1.3, "slope_cm-1_per_GPa": 2.4, "kinetic_energy_and_motion": "Sn 96%"}, {"frequency_cm-1": 158, "symmetry": "B1u", "allowed_in": "infrared", "gruneisen_parameter": 1.1, "slope_cm-1_per_GPa": 2.2, "kinetic_energy_and_motion": "Pd 51%, Sn 49%"}, {"frequency_cm-1": 161, "symmetry": "B3u", "allowed_in": "infrared", "gruneisen_parameter": 1.6, "slope_cm-1_per_GPa": 3.2, "kinetic_energy_and_motion": "Sn 51%, Pd 49%"}, {"frequency_cm-1": 172, "symmetry": "B3g", "allowed_in": "Raman", "gruneisen_parameter": 2.31, "slope_cm-1_per_GPa": 5.1, "kinetic_energy_and_motion": "Sn 97%"}, {"frequency_cm-1": 185, "symmetry": "B3g", "allowed_in": "Raman", "gruneisen_parameter": 1.44, "slope_cm-1_per_GPa": 3.4, "kinetic_energy_and_motion": "Sn 66%, Pd 33%"}, {"frequency_cm-1": 187, "symmetry": "B1g", "allowed_in": "Raman", "gruneisen_parameter": 1.67, "slope_cm-1_per_GPa": 4.0, "kinetic_energy_and_motion": "Sn 67%, Pd 32%"}, {"frequency_cm-1": 199, "symmetry": "B2u", "allowed_in": "infrared", "gruneisen_parameter": 1.8, "slope_cm-1_per_GPa": 4.6, "kinetic_energy_and_motion": "Pd 62%, Sn 37%"}, {"frequency_cm-1": 207, "symmetry": "Ag", "allowed_in": "Raman", "gruneisen_parameter": 1.61, "slope_cm-1_per_GPa": 4.2, "kinetic_energy_and_motion": "Sn 61%, Pd 39%"}], "bulk_modulus_GPa": 78, "percent_change_of_axes_for_1_percent_of_volume": {"a": 0.53, "b": 0.13, "c": 0.34}}, "ground_state": {"method": "r²SCAN", "program": "dft", "energy_above_hull_meV_per_atom": 0, "magnetic_order": "none"}, "notes_on_the_results": {"notes": ["If it's really a metal, free electrons largely hide the infrared lines.", "The lowest frequency is too near zero to tell whether the crystal would distort, since for such a vibration a real one under 20 cm⁻¹ can't be told from an imaginary one.", "Its harmonic spectrum, by frozen waves, has a mode of 14i cm⁻¹ at q = (0, 1/2, 0), so the crystal may distort at 0 K, and all of this is for the undistorted structure."]}, "run_times": {"this_property": ["r²SCAN relaxation in a fixed cell, 8 runs (8 atoms, 540 k-points): from 16 s (1 step) to 47 s (4 steps) on 16 vCPUs (Intel Xeon), summing to 3.9 min.", "r²SCAN DFPT Γ-point phonons with their ground state, 3 runs (8 atoms, 540 k-points): 25 to 35 min each on 16 vCPUs (Intel Xeon), summing to 87 min.", "Together these used 24 vCPU-hours."]}}